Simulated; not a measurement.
{"formula": "TaV2", "space_group": "Fd-3m", "property": "vacancy", "of": {"defect": "Ta vacancy", "ends_as": "V on Ta's site beside a vacancy of V", "charge": 0}, "method": {"name": "r²SCAN supercell, relaxed in a fixed cell", "program": "dft", "known_error": "In 25 pure metals the vacancy's energy was 0.3 eV from the measured one on average and up to 1.1 eV off; no alloy or metallic compound was checked, and of magnetic compounds only two oxides, whose O vacancies were 0.3 and 0.9 eV too high."}, "notes": ["It is in a supercell of 48 atoms that repeats every 10.0 Å.", "In the compound the chemical potential of Ta is at most its element's, and wherever it is lower, the vacancy costs less by as much.", "The values leave out spin–orbit coupling.", "The remaining notes are on the crystal's structure and ground state.", "A real form can lie above another if it is made at high pressure or temperature. DFT can also misrank two forms, as r²SCAN puts rutile above anatase, and hcp Co above bcc."], "values": {"formation_energy_with_its_atom_put_in_its_element_eV": 3.29, "the_same_with_no_atom_moved_eV": 5.99, "element_as": "bcc Ta (space group Im-3m)", "change_of_net_moment_muB": 0.3}, "structure": {"origin_choice": 2, "cell": {"a": 7.099}, "sites": [["Ta", "8a", 0.125, 0.125, 0.125], ["V", "16d", 0.5, 0.5, 0.5]], "relaxed_in": "r²SCAN", "starting_structure": "a measured one from the Crystallography Open Database"}, "ground_state": {"method": "r²SCAN", "program": "dft", "energy_above_hull_meV_per_atom": 15, "magnetic_order": "none"}, "notes_on_the_results": {"notes": ["Relaxing moves the nearest atoms: 12 V by up to 2.82 Å inwards; 4 Ta by 0.01 Å outwards on average. One V atom moves into the empty site and leaves its own, so the defect is an antisite beside a vacancy of V. The distances that shorten by 0.4 Å or more, to under 3.6 Å, are 1 Ta–V from 5.82 to 2.96 Å, 2 V–V from 5.61 to 2.84 Å, 2 V–V from 5.02 to 2.85 Å, 1 Ta–V from 4.61 to 3.04 Å and 4 V–V from 4.35 to 2.93 Å.", "A learned potential (PET-OMat) gave DFT its first guess, and found no other low minimum by pushing the atoms around this vacancy. The potential also relaxed nearby atoms of other elements into the empty site. Only its lowest result was a further starting structure for DFT, with one V moved in from 2.9 Å away. That led to the lowest form. A form with the site still empty could persist behind a barrier, which wasn't calculated. Such a search can miss a still lower form. Also relaxed: the same site from its first guess, 2.46 eV higher (its largest move is Ta's 0.09 Å).", "The remaining notes are on the crystal's structure and ground state.", "The crystal lies 15 meV per atom above another structure of this formula, one built by analogy in space group P6_3/mmc."]}, "run_times": {"this_property": ["The learned potential PET-OMat, relaxations of a supercell with a vacancy (47 atoms, 1 defect position): 30 s on 16 vCPUs (AMD EPYC).", "r²SCAN relaxation in a fixed cell, 2 runs (47 atoms, 3×3×3 k-mesh): 26 s (5 steps) and 7.4 min (spin-polarised, 4 steps) on 16 vCPUs.", "r²SCAN relaxation in a fixed cell, 2 runs (3×3×3 k-mesh): 2.2 min (48 atoms, 5 steps) and 5.0 min (47 atoms, 4 steps) on 4 vCPUs (Intel Xeon).", "r²SCAN single point, 4 runs (47 atoms): from 44 s (6×6×6 k-mesh) to 24 min (6×6×6 k-mesh, spin-polarised) on 16 vCPUs, summing to 26 min.", "r²SCAN single point, 7 runs: from 5 s (6 atoms, 6×6×6 k-mesh) to 33 min (47 atoms, 3×3×3 k-mesh, spin-polarised) on 4 vCPUs, summing to 67 min.", "Together these used 14 vCPU-hours.", "Its runs, timed or not, include those on the perfect crystal, but not any shared ones behind its element's energy.", "Besides those, the learned potential PET-OMat, relaxations with an atom of another element moved into the empty site: 5 min on 16 vCPUs (AMD EPYC), for 64 vacancies at once."]}}